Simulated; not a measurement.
{"formula": "ZrMo2", "space_group": "Fd-3m", "property": "relaxed structure and ground state", "method": {"name": "r²SCAN", "program": "ABINIT 10.8.3", "in_general": "The crystal is relaxed with density functional theory in ABINIT, a plane-wave PAW code, using r²SCAN, a meta-GGA functional, with spin. DFT starts from a learned potential's guess (PET-MAD or PET-OMat) where that lies near the starting structure, and from the starting structure too where the guess goes far. A few collinear magnetic orders are tried wherever a moment survives, and the relaxation keeps the starting symmetry unless such an order lowers it. All this is at 0 K, for perfectly ordered crystals, without zero-point energy, spin–orbit coupling, a Hubbard U or long-range dispersion forces. ABINIT's PAW files are the JTH set, which was made with PBE."}, "values": {"volume_Å3_per_atom": 18.27, "density_g_per_cm3": 8.58, "formation_energy_eV_per_atom": -0.135, "band_gap_eV": 0.0, "magnetic_order": "none"}, "structure": {"origin_choice": 2, "cell": {"a": 7.597}, "sites": [["Zr", "8a", 0.125, 0.125, 0.125], ["Mo", "16d", 0.5, 0.5, 0.5]], "relaxed_in": "r²SCAN", "starting_structure": "a measured one from the Crystallography Open Database", "before_relaxation": {"space_group": "Fd-3m", "origin_choice": 2, "cell": {"a": 7.587}, "sites": [["Zr", "8a", 0.125, 0.125, 0.125], ["Mo", "16d", 0.5, 0.5, 0.5]]}}, "measured": ["Measured at an unlisted temperature: a = 7.587 Å (Rapp, Journal of the Less-Common Metals 21, 27, 1970; COD 1522745). The relaxed volume is 0.4% larger."], "notes_on_the_results": {"notes": ["Relaxed ZrMo₂: space group Fd-3m, 6 atoms in the primitive cell, 18.27 Å³ per atom, 8.58 g/cm³", "Neighbours: Zr has 12 Mo at 3.15 Å and 4 Zr at 3.29 Å. Mo has 6 Mo at 2.69 Å and 6 Zr at 3.15 Å [icosahedron].", "Formation energy: −0.135 eV per atom, from ω-Zr (space group P6/mmm, lower in r²SCAN than its usual form) and bcc Mo (space group Im-3m).", "Magnetism: no moments. No lower state came from starting with parallel spins.", "Band gap (r²SCAN): none, so it is a metal. The density of states at the Fermi level, averaged over about 0.1 eV, is 0.50 per eV per atom."]}, "run_times": {"this_calculation": ["ABINIT, r²SCAN single point, 4 runs (6 atoms): from 49 s (6×6×6 k-mesh, light settings) to 95 s (6×6×6 k-mesh, spin-polarised, light settings) on 16 vCPUs, summing to 4.8 min.", "The learned potential PET-OMat, finite-difference Hessian to precondition DFT's relaxation (6 atoms): 7 s on 4 vCPUs (AMD EPYC).", "ABINIT, r²SCAN relaxation (6 atoms, 6×6×6 k-mesh, 2 steps): 2.4 min on 16 vCPUs (Intel Xeon).", "ABINIT, r²SCAN single point with band energies (6 atoms, 432 k-points, bands at 45 k-points): 85 s on 16 vCPUs (Intel Xeon).", "Together these used 2.3 vCPU-hours."]}}